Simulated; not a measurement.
{"material": "I4/mcm Ni₂B(211) on I4/m Nb₅Te₄(110)", "family": "joints between two conductors", "design": {"substrate": "Nb5Te4", "film": "Ni2B", "fit": 1}, "method": "One abrupt interface between two stoichiometric slabs in vacuum, at 0 K, with the film strained to the substrate. Indices are on the axes of each space group's standard setting. Each crystal was relaxed beforehand in r²SCAN+rVV10 in VASP. The learned potential PET-MAD ranked its faces and endings, and with D3 chose the arrangement, and but for magnetic metals and some other magnets set the film's thinning and inner displacements and each slab's far face, which DFT holds as they are. r²SCAN+rVV10 in our DFT code (PAW, 480 eV, dipole correction) relaxed up to 6 Å on each side of the interface, and the same atoms of each slab alone, for up to three pairs of endings. The values are those of the pair with the highest work of separation less the cost of its two cuts, which is the potential's less what the bare slabs gain in DFT.", "check_against_measurements": {"summary": "The works were compared with published values for 30 pairs. The 6 pairs of solid elements, whose values rest on estimated surface energies, were 0.27 J/m² off (root mean square), but the 24 of a metal on a carbide, nitride or boride, mostly measured as liquid drops and then raised by 28% (the median by which the solid metals' calculated surface energies exceed their liquids' measured surface tensions), were 1.3 J/m² too high on average, and their differences hardly beat predicting none (1.15 against 1.26 J/m²). The work functions of 41 faces, nearly all of elements, were 0.31 eV off, and 0.11 eV too low on average. Works between other compounds, and the distance, are unchecked. About a fifth of the library was added after this comparison: most of its magnets, ordered alloys and semimetals, every crystal of over 24 atoms, and those with Pr, Nd or a noble gas.", "properties": {"work of separation": {"bar": "missed, with an error in a change of 1.18 J/m², against a bar of 0.45 and 1.44 for predicting no change", "least_change_taken_as_resolved": "1.45 J/m²"}, "contact potential": {"bar": "missed, with an error in a change of 0.41 eV, against a bar of 0.30 and 0.82 for predicting no change", "least_change_taken_as_resolved": "0.45 eV"}}}, "warnings": ["Nothing tests how far the two crystals would react in time, or whether this interface could be grown. Other faces, endings or oxygen contents can give very different values."], "substrate": {"formula": "Nb5Te4", "space_group": "I4/m", "lattice_lengths_A": [10.336, 10.336, 3.685], "face": "(110)", "cells_in_the_ending": 1, "outer_planes_before_relaxing": "NbTe, Te at 0.9 Å, Nb at 2.0 Å, Nb at 2.5 Å", "on_the_relaxed_bare_face": "each element's outermost atom lies at a depth of 0.0 Å for Te and 1.1 Å for Nb", "bare_work_function_eV": 3.99}, "film": {"formula": "Ni2B", "space_group": "I4/mcm", "lattice_lengths_A": [4.922, 4.922, 4.195], "face": "(211)", "cells_in_the_ending": 1, "outer_planes_before_relaxing": "NiB, Ni₂ at 0.5 Å, NiB at 0.9 Å, NiB at 2.0 Å", "on_the_relaxed_bare_face": "each element's outermost atom lies at a depth of 0.0 Å for B and 0.1 Å for Ni", "note": "The lattice lengths are the unstrained crystal's, and the bare levels the strained film's.", "bare_work_function_eV": 5.26}, "fit": "4 cells of Ni₂B(211) on 4 of Nb₅Te₄(110), with [11-3] along [001], in 107.7 Å² and 216 atoms; the film is strained by +2.6% and +0.6% in the plane and −1.4% along its normal", "values": {"work_of_separation_J_per_m2": 1.95, "shortest_distance_across_A": 2.25, "contact_potential_eV": 1.28}, "standard_errors": {}, "definitions": {"work_of_separation_J_per_m2": "The energy to part the interface into two relaxed slabs, with the film still strained.", "shortest_distance_across_A": "The shortest distance between an atom of the substrate and one of the film.", "contact_potential_eV": "The film's work function less the substrate's, on the bare faces that join."}, "search": ["the learned potential PET-MAD, with D3's dispersion, relaxed 32 placings, and has a work of separation of 2.22 J/m² for this one", "Nb₅Te₄ ends, before relaxing and in one cell of its face, in NbTe, Te at 0.9 Å, Nb at 2.0 Å, Nb at 2.5 Å", "Ni₂B ends, before relaxing and in one cell of its face, in NiB, Ni₂ at 0.5 Å, NiB at 0.9 Å, NiB at 2.0 Å"], "other_endings": [], "bonding": "shortest distance across 2.25 Å (B–Nb, the film's atom first); contacts within 1.17 times their covalent radii and 0.7 Å of both atoms' shortest: B–Nb 4.6 per nm² at 2.25–2.73 Å, Ni–Te 14.9 per nm² at 2.41–2.94 Å, Ni–Nb 10.2 per nm² at 2.49–3.16 Å", "structure": {"cell_A": [[-7.369, 0.0, 0.0], [0.0, -14.618, 0.0], [0.0, 0.0, 38.4]], "symbols": "Te Nb Te Nb Nb Nb Te Nb Te Te Nb Te Nb Nb Nb Te Nb Te Te Nb Te Nb Nb Nb Te Nb Te Te Nb Te Nb Nb Nb Te Nb Te Te Nb Te Nb Nb Nb Te Nb Te Te Nb Te Nb Nb Nb Te Nb Te Te Nb Te Nb Nb Nb Te Nb Te Te Nb Te Nb Nb Nb Te Nb Te B Ni Ni Ni Ni B B Ni Ni Ni Ni B B Ni Ni Ni Ni B B Ni Ni Ni Ni B B Ni Ni Ni Ni B B Ni Ni Ni Ni B B Ni Ni Ni Ni B B Ni Ni Ni Ni B B Ni Ni Ni Ni B B Ni Ni Ni Ni B B Ni Ni Ni Ni B B Ni Ni Ni Ni B B Ni Ni Ni Ni B B Ni Ni Ni Ni B B Ni Ni Ni Ni B B Ni Ni Ni Ni B B Ni Ni Ni Ni B B Ni Ni Ni Ni B B Ni Ni Ni Ni B B Ni Ni Ni Ni B B Ni Ni Ni Ni B B Ni Ni Ni Ni B B Ni Ni Ni Ni B B Ni Ni Ni Ni B", "substrate_atoms": 72, "positions_from_the_learned_potential_A": [[-3.68, -5.65, 7.06], [-3.69, -0.38, 7.76], [-1.84, -2.5, 7.82], [-1.84, -4.95, 9.18], [-3.68, -7.21, 9.7], [-3.68, -2.21, 10.04], [-3.68, -4.72, 11.34], [-1.84, -6.81, 11.84], [-1.84, -1.64, 12.12], [-1.84, -5.67, 14.37], [-1.84, -0.5, 14.65], [-3.68, -2.61, 14.99], [-3.58, -5.06, 16.4], [-5.48, -7.35, 16.86], [-2.04, -2.4, 17.26], [-1.76, -4.95, 18.78], [-3.74, -6.95, 19.18], [-3.72, -1.94, 19.46], [-1.84, -12.96, 7.06], [-1.84, -7.69, 7.76], [-0.0, -9.81, 7.82], [-0.0, -12.26, 9.18], [-1.84, -14.52, 9.7], [-1.84, -9.52, 10.04], [-1.84, -12.02, 11.34], [0.0, -14.12, 11.84], [0.0, -8.95, 12.12], [0.0, -12.98, 14.37], [-7.37, -7.81, 14.65], [-1.85, -9.92, 14.97], [-1.8, -12.35, 16.42], [-3.69, -0.05, 16.86], [-0.2, -9.7, 17.21], [-0.11, -12.17, 18.75], [-2.01, -14.27, 19.27], [-1.77, -9.0, 19.38], [-0.0, -5.65, 7.06], [-0.0, -0.38, 7.76], [-5.53, -2.5, 7.82], [-5.53, -4.95, 9.18], [-0.0, -7.21, 9.7], [-7.37, -2.21, 10.04], [-7.37, -4.72, 11.34], [-5.53, -6.81, 11.84], [-5.53, -1.64, 12.12], [-5.53, -5.67, 14.37], [-5.53, -0.5, 14.65], [-0.01, -2.57, 15.23], [-0.04, -5.13, 16.42], [-1.8, -7.32, 16.88], [-5.34, -2.3, 17.21], [-5.43, -4.79, 18.48], [-6.95, -6.89, 19.37], [-0.01, -1.84, 19.02], [-5.53, -12.96, 7.06], [-5.53, -7.69, 7.76], [-3.69, -9.81, 7.82], [-3.69, -12.26, 9.18], [-5.53, -14.52, 9.7], [-5.53, -9.52, 10.04], [-5.53, -12.02, 11.34], [-3.68, -14.12, 11.84], [-3.68, -8.95, 12.12], [-3.68, -12.98, 14.37], [-3.68, -7.81, 14.65], [-5.52, -9.87, 15.24], [-5.61, -12.46, 16.42], [-0.09, -0.01, 16.84], [-3.47, -9.62, 17.24], [-3.72, -12.16, 18.55], [-5.6, -14.23, 19.06], [-5.55, -9.3, 19.07], [-1.47, -7.51, 31.34], [-5.27, -7.13, 31.22], [-2.67, -5.83, 31.1], [-0.24, -5.9, 31.04], [-3.21, -8.4, 30.75], [-1.56, -4.21, 30.78], [-4.99, -8.18, 29.6], [-1.39, -7.59, 29.36], [-6.25, -6.45, 29.12], [-3.82, -6.46, 29.13], [-1.32, -5.29, 28.81], [-3.21, -8.43, 28.68], [-1.27, -8.75, 27.67], [-4.97, -8.17, 27.53], [-2.49, -7.03, 27.21], [-0.08, -7.04, 27.19], [-3.11, -9.55, 26.89], [-1.26, -5.34, 26.73], [-6.75, -5.65, 25.78], [-1.23, -8.76, 25.6], [-0.57, -3.95, 25.3], [-3.72, -7.6, 25.28], [-1.21, -6.47, 24.98], [-3.1, -9.53, 24.86], [-3.04, -6.23, 23.83], [-6.74, -5.68, 23.66], [-2.38, -8.18, 23.4], [-1.79, -4.54, 23.36], [-4.88, -7.07, 23.09], [-1.25, -6.45, 22.91], [-6.59, -6.76, 21.83], [-3.07, -6.22, 21.74], [-0.49, -5.11, 21.35], [-3.56, -8.81, 21.41], [-1.07, -7.55, 21.29], [-4.92, -7.08, 21.11], [-3.31, -3.86, 31.34], [-7.11, -3.48, 31.22], [-4.51, -2.17, 31.1], [-2.08, -2.25, 31.04], [-5.05, -4.75, 30.75], [-3.41, -0.55, 30.78], [-6.83, -4.53, 29.6], [-3.23, -3.94, 29.36], [-0.72, -2.79, 29.12], [-5.66, -2.8, 29.13], [-3.17, -1.63, 28.81], [-5.05, -4.78, 28.68], [-3.11, -5.09, 27.67], [-6.82, -4.51, 27.53], [-4.33, -3.38, 27.21], [-1.92, -3.38, 27.19], [-4.95, -5.89, 26.89], [-3.1, -1.68, 26.73], [-1.22, -1.99, 25.78], [-3.09, -5.1, 25.6], [-2.4, -0.29, 25.3], [-5.51, -3.97, 25.28], [-3.04, -2.83, 24.97], [-4.92, -5.9, 24.79], [-4.78, -2.58, 23.82], [-1.16, -2.03, 23.69], [-4.25, -4.56, 23.3], [-3.6, -0.91, 23.39], [-6.63, -3.39, 23.18], [-3.0, -2.86, 22.87], [-1.01, -3.16, 21.93], [-4.82, -2.63, 21.75], [-2.2, -1.44, 21.5], [-5.4, -5.08, 21.07], [-2.76, -3.89, 21.14], [-6.63, -3.5, 21.26], [-5.16, -0.2, 31.34], [-1.58, -14.44, 31.22], [-6.36, -13.14, 31.1], [-3.92, -13.21, 31.04], [-6.89, -1.09, 30.75], [-5.25, -11.52, 30.78], [-1.3, -0.87, 29.6], [-5.08, -0.29, 29.36], [-2.56, -13.76, 29.12], [-0.14, -13.77, 29.13], [-5.01, -12.6, 28.81], [-6.89, -1.12, 28.68], [-4.95, -1.44, 27.67], [-1.29, -0.86, 27.53], [-6.18, -14.34, 27.21], [-3.76, -14.35, 27.19], [-6.79, -2.24, 26.89], [-4.94, -12.65, 26.73], [-3.07, -12.96, 25.78], [-4.91, -1.45, 25.61], [-4.26, -11.26, 25.3], [-7.36, -0.3, 25.29], [-4.85, -13.77, 24.96], [-6.76, -2.22, 24.85], [-6.6, -13.53, 23.82], [-2.98, -13.01, 23.62], [-6.01, -0.88, 23.38], [-5.38, -11.88, 23.3], [-1.03, -14.35, 23.16], [-4.79, -13.81, 22.87], [-2.69, -14.04, 21.81], [-6.54, -13.59, 21.7], [-4.09, -12.43, 21.21], [-7.14, -1.52, 21.41], [-4.46, -0.24, 21.2], [-0.96, -14.39, 21.23], [-7.0, -11.16, 31.34], [-3.43, -10.79, 31.22], [-0.83, -9.48, 31.1], [-5.76, -9.56, 31.04], [-1.37, -12.06, 30.75], [-7.09, -7.86, 30.78], [-3.14, -11.83, 29.6], [-6.92, -11.25, 29.36], [-4.41, -10.1, 29.12], [-1.98, -10.11, 29.13], [-6.85, -8.94, 28.81], [-1.36, -12.09, 28.68], [-6.8, -12.4, 27.67], [-3.13, -11.82, 27.53], [-0.65, -10.69, 27.21], [-5.61, -10.69, 27.19], [-1.27, -13.2, 26.89], [-6.79, -8.99, 26.73], [-4.91, -9.3, 25.78], [-6.74, -12.42, 25.6], [-6.12, -7.6, 25.3], [-1.83, -11.28, 25.28], [-6.72, -10.13, 24.96], [-1.22, -13.2, 24.83], [-1.1, -9.88, 23.83], [-4.87, -9.36, 23.65], [-0.46, -11.86, 23.36], [-7.32, -8.21, 23.36], [-2.93, -10.7, 23.2], [-6.68, -10.18, 22.85], [-4.64, -10.5, 21.88], [-1.12, -9.95, 21.77], [-6.02, -8.78, 21.42], [-1.61, -12.39, 21.31], [-6.41, -11.24, 21.14], [-2.9, -10.81, 21.29]], "relaxed_positions_A": [[-3.68, -5.65, 7.06], [-3.69, -0.38, 7.76], [-1.84, -2.5, 7.82], [-1.84, -4.95, 9.18], [-3.68, -7.21, 9.7], [-3.68, -2.21, 10.04], [-3.68, -4.72, 11.34], [-1.84, -6.81, 11.84], [-1.84, -1.64, 12.12], [-1.84, -5.67, 14.37], [-1.84, -0.5, 14.65], [-3.68, -2.61, 15.05], [-3.56, -5.06, 16.43], [-5.48, -7.37, 16.89], [-2.05, -2.43, 17.31], [-1.76, -4.94, 18.8], [-3.76, -6.96, 19.19], [-3.73, -2.0, 19.54], [-1.84, -12.96, 7.06], [-1.84, -7.69, 7.76], [-0.0, -9.81, 7.82], [-0.0, -12.26, 9.18], [-1.84, -14.52, 9.7], [-1.84, -9.52, 10.04], [-1.84, -12.02, 11.34], [0.0, -14.12, 11.84], [0.0, -8.95, 12.12], [0.0, -12.98, 14.37], [-7.37, -7.81, 14.65], [-1.85, -9.92, 15.04], [-1.81, -12.35, 16.43], [-3.69, -0.07, 16.85], [-0.2, -9.75, 17.25], [-0.1, -12.25, 18.77], [-2.14, -14.29, 19.28], [-1.75, -8.97, 19.41], [-0.0, -5.65, 7.06], [-0.0, -0.38, 7.76], [-5.53, -2.5, 7.82], [-5.53, -4.95, 9.18], [0.0, -7.21, 9.7], [-7.37, -2.21, 10.04], [-7.37, -4.72, 11.34], [-5.53, -6.81, 11.84], [-5.53, -1.64, 12.12], [-5.53, -5.67, 14.37], [-5.53, -0.5, 14.65], [-0.01, -2.56, 15.32], [-0.05, -5.14, 16.45], [-1.8, -7.35, 16.88], [-5.31, -2.31, 17.27], [-5.43, -4.79, 18.49], [-6.95, -6.88, 19.37], [-0.02, -1.77, 19.03], [-5.53, -12.96, 7.06], [-5.53, -7.69, 7.76], [-3.69, -9.81, 7.82], [-3.69, -12.26, 9.18], [-5.53, -14.52, 9.7], [-5.53, -9.52, 10.04], [-5.53, -12.02, 11.34], [-3.68, -14.12, 11.84], [-3.68, -8.95, 12.12], [-3.68, -12.98, 14.37], [-3.68, -7.81, 14.65], [-5.52, -9.87, 15.29], [-5.62, -12.42, 16.42], [-0.07, 0.0, 16.85], [-3.48, -9.65, 17.3], [-3.72, -12.14, 18.55], [-5.46, -14.26, 19.07], [-5.58, -9.32, 19.11], [-1.46, -7.5, 31.39], [-5.26, -7.13, 31.27], [-2.66, -5.82, 31.15], [-0.23, -5.9, 31.09], [-3.2, -8.4, 30.8], [-1.56, -4.2, 30.83], [-4.98, -8.17, 29.64], [-1.38, -7.59, 29.4], [-6.24, -6.44, 29.17], [-3.82, -6.45, 29.17], [-1.32, -5.28, 28.85], [-3.2, -8.43, 28.73], [-1.26, -8.74, 27.72], [-4.97, -8.16, 27.58], [-2.48, -7.03, 27.26], [-0.07, -7.03, 27.24], [-3.1, -9.54, 26.93], [-1.25, -5.33, 26.77], [-6.75, -5.64, 25.82], [-1.22, -8.76, 25.65], [-0.57, -3.96, 25.35], [-3.71, -7.6, 25.33], [-1.21, -6.46, 25.02], [-3.09, -9.53, 24.9], [-3.03, -6.21, 23.88], [-6.74, -5.69, 23.69], [-2.38, -8.16, 23.43], [-1.79, -4.53, 23.39], [-4.86, -7.06, 23.13], [-1.24, -6.44, 22.96], [-6.57, -6.75, 21.85], [-3.05, -6.22, 21.78], [-0.5, -5.1, 21.37], [-3.52, -8.81, 21.43], [-1.06, -7.55, 21.33], [-4.88, -7.07, 21.13], [-3.31, -3.85, 31.39], [-7.1, -3.47, 31.27], [-4.51, -2.17, 31.15], [-2.07, -2.24, 31.09], [-5.04, -4.74, 30.8], [-3.4, -0.55, 30.83], [-6.82, -4.52, 29.64], [-3.23, -3.93, 29.4], [-0.72, -2.79, 29.17], [-5.66, -2.8, 29.17], [-3.16, -1.63, 28.85], [-5.04, -4.77, 28.73], [-3.11, -5.09, 27.72], [-6.81, -4.51, 27.58], [-4.33, -3.37, 27.26], [-1.91, -3.38, 27.24], [-4.95, -5.89, 26.93], [-3.09, -1.68, 26.77], [-1.22, -1.99, 25.82], [-3.08, -5.09, 25.64], [-2.4, -0.28, 25.35], [-5.52, -3.97, 25.33], [-3.03, -2.82, 25.01], [-4.91, -5.9, 24.84], [-4.79, -2.58, 23.89], [-1.15, -2.02, 23.74], [-4.25, -4.56, 23.35], [-3.6, -0.91, 23.43], [-6.64, -3.39, 23.23], [-2.99, -2.85, 22.94], [-1.01, -3.16, 21.98], [-4.83, -2.64, 21.82], [-2.2, -1.44, 21.54], [-5.39, -5.08, 21.12], [-2.78, -3.89, 21.18], [-6.63, -3.5, 21.3], [-5.15, -0.2, 31.39], [-1.58, -14.44, 31.27], [-6.35, -13.13, 31.15], [-3.91, -13.2, 31.09], [-6.89, -1.09, 30.8], [-5.24, -11.51, 30.83], [-1.3, -0.86, 29.64], [-5.07, -0.28, 29.4], [-2.56, -13.75, 29.17], [-0.13, -13.76, 29.17], [-5.0, -12.59, 28.85], [-6.88, -1.12, 28.73], [-4.95, -1.43, 27.72], [-1.28, -0.85, 27.58], [-6.17, -14.33, 27.26], [-3.76, -14.34, 27.24], [-6.79, -2.23, 26.93], [-4.94, -12.64, 26.77], [-3.06, -12.95, 25.82], [-4.9, -1.44, 25.65], [-4.25, -11.26, 25.34], [-7.36, -0.29, 25.33], [-4.85, -13.77, 25.0], [-6.74, -2.22, 24.9], [-6.61, -13.53, 23.86], [-2.98, -13.0, 23.67], [-6.01, -0.87, 23.41], [-5.39, -11.88, 23.33], [-1.04, -14.33, 23.18], [-4.8, -13.81, 22.92], [-2.71, -14.04, 21.86], [-6.55, -13.59, 21.74], [-4.08, -12.45, 21.25], [-7.14, -1.52, 21.42], [-4.47, -0.25, 21.26], [-1.01, -14.4, 21.24], [-6.99, -11.16, 31.39], [-3.42, -10.78, 31.27], [-0.82, -9.48, 31.15], [-5.76, -9.55, 31.09], [-1.36, -12.05, 30.8], [-7.08, -7.85, 30.83], [-3.14, -11.83, 29.64], [-6.91, -11.24, 29.4], [-4.4, -10.1, 29.17], [-1.97, -10.11, 29.17], [-6.84, -8.94, 28.85], [-1.36, -12.08, 28.73], [-6.79, -12.4, 27.72], [-3.12, -11.82, 27.58], [-0.64, -10.68, 27.26], [-5.6, -10.69, 27.24], [-1.26, -13.19, 26.93], [-6.78, -8.99, 26.77], [-4.9, -9.3, 25.82], [-6.73, -12.41, 25.64], [-6.11, -7.6, 25.33], [-1.83, -11.28, 25.32], [-6.71, -10.13, 25.0], [-1.2, -13.2, 24.88], [-1.1, -9.87, 23.88], [-4.86, -9.36, 23.68], [-0.47, -11.85, 23.38], [-7.31, -8.2, 23.39], [-2.92, -10.68, 23.23], [-6.68, -10.16, 22.9], [-4.61, -10.51, 21.92], [-1.13, -9.94, 21.8], [-5.99, -8.78, 21.45], [-1.58, -12.39, 21.32], [-6.39, -11.23, 21.18], [-2.9, -10.83, 21.31]], "largest_force_eV_per_A": 0.061}, "run_times": ["structure search with the learned potential PET-MAD and D3 (216 atoms): 382 s on 16 vCPUs (AMD EPYC).", "r²SCAN+rVV10 relaxation of a slab in our DFT code, 3 runs (72 to 216 atoms): 144 to 638 s each on 16 vCPUs (AMD EPYC).", "r²SCAN+rVV10 single point of a slab in our DFT code, 3 runs (72 to 216 atoms): 96 to 581 s each on 16 vCPUs (AMD EPYC, Intel Xeon)."]}